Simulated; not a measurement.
{"material": "amorphous SiO₂/largely crystalline HfO₂ with an oxide layer of 75% Tl and 25% Sc", "family": "dipole layers between amorphous silica and largely crystalline hafnia", "design": {"dopant": "Sc", "codopant": "Tl", "share": 75}, "added_cations_1e14_per_cm2": {"Sc": 1.81, "Tl": 5.44}, "method": "Learned potentials made this structure. NEP89 quenched the two films, and PET-MAD relaxed them, and then, with every mass set to 25 u, melted the middle of the stack at 5000 K, held it at 3200 K for 4.5 ps, cooled it to 1400 K in 9 ps and then to 100 K, and relaxed it. r²SCAN at 500 eV (PAW, Γ point, dipole correction) then relaxed it for up to 12 steps, towards 0.12 eV/Å. Atoms tagged 0 stayed where the potentials put them, and those tagged 2 moved as one body. The undoped stacks' and crystalline oxides' values were calculated beforehand in the DFT code, with the same PAW files. A threshold shift is the vacuum step of a blank, which is the same stack with a layer of HfO₂, less this stack's.", "check_against_measurements": "This method missed its check: for six elements, differences between mean shifts were 0.32 V off, where 0.25 was allowed and predicting no change gives 0.44. That supports a large change's direction, and not its size. The other quantities are unchecked. Measured with Sc alone, in other stacks: −0.05 V for a whole film of its oxide, with fixed charge taken out (Adachi et al., ECS Transactions 11(4), 157, 2007). No measured shift was compared for Tl.", "limits": "There is no silicon channel, gate metal or fixed charge, and the layer was put at the interface by hand. The potentials have no explicit long-range electrostatics. PET-MAD's energies favour large dipoles more than r²SCAN's do, so it probably exaggerates differences between layers. The slab's free faces can set its gap. The melt's height is fixed by an assumed volume for each oxide, which the added thickness mostly repeats.", "note": "This is one small glass. Its step scatters from glass to glass by 0.6 to 1.2 V, depending on the layer, so only the mean of many is a prediction. A state's shares are as the DFT code divides it among the atoms, and another division would give other shares.", "zero_of_the_shifts": "The blank only adds HfO₂ to HfO₂, which should shift nothing, yet its vacuum step lies 0.26 ± 0.05 V from that of the stack with no layer, for an unknown cause. So the zero of these shifts is unsure by about that much, and those from the blank were mostly more negative than the measured ones.", "threshold_shift_of_all_cells_V": {"mean": -1.043, "standard_error": 0.072, "cells": 125, "mean_from_the_stack_with_no_layer": -0.776}, "r2SCAN": {"vacuum_step_hafnia_less_silica_eV": 0.527, "slab_gap_eV": 3.414, "highest_filled_state_shares": {"Si": 0.0, "O": 0.93, "Hf": 0.05, "Tl": 0.03, "Sc": 0.0}, "lowest_empty_state_shares": {"Si": 0.19, "O": 0.51, "Hf": 0.0, "Tl": 0.28, "Sc": 0.01}, "threshold_shift_V": -2.311, "largest_force_left_eV_per_angstrom": 0.101, "dopants": {"Sc": {"effective_coordination_number": 4.71, "oxygen_bond_angstrom": 2.079, "share_of_its_oxygens_on_Si": 0.55, "share_of_its_oxygens_on_Hf": 0.64}, "Tl": {"effective_coordination_number": 5.27, "oxygen_bond_angstrom": 2.781, "share_of_its_oxygens_on_Si": 0.55, "share_of_its_oxygens_on_Hf": 0.55}}, "Si_O_Si_bridges": 41, "oxygens_on_one_Si": 14, "O_O_bonds": 0}, "structure_from_the_learned_potentials": {"cell_angstrom": [10.5, 10.5, 29.0], "elements": "Si Si Si O O Si O Si O O O O O Si O Si O Si O O O Si O O Si O O O O O Si Si Si O Si Si O Si O O O O Si O Si O O O O O Si Si O O O Si Si O O O Si O O Si O O O O O O O O O O Hf O Hf Hf Hf O O Hf O O O O O O Hf Hf O Hf Hf O O Hf Hf O O Hf Hf Hf O O O Hf O Hf O Hf Hf O O O O O Hf O O Hf O O O O O O O O O O Hf O O O O O Hf O O Hf O O O Hf Tl Tl O Sc Sc O O Tl Tl Tl O O O Tl", "tags": "01111111100001010101110111110010001100111110011111000000000100001001011121112222112112211221212212122121211122121112112211112121121122212122222111111111111111", "positions_angstrom": [[6.223, 4.49, 6.483], [5.356, 4.519, 9.18], [7.522, 1.279, 13.571], [3.874, 2.403, 12.371], [7.287, 6.023, 12.233], [2.579, 5.33, 9.461], [3.9, 4.933, 8.572], [2.59, 6.999, 16.758], [1.142, 4.949, 8.9], [4.187, 0.811, 5.832], [7.568, 8.087, 5.934], [6.368, 3.982, 8.011], [7.666, 4.291, 5.735], [5.757, 6.083, 11.688], [9.73, 7.758, 7.415], [10.258, 0.571, 13.625], [4.166, 2.169, 8.026], [8.289, 9.786, 15.446], [9.373, 4.705, 7.669], [6.335, 1.581, 12.477], [4.616, 10.11, 12.456], [4.846, 1.136, 11.957], [4.89, 8.663, 6.287], [4.955, 7.478, 11.832], [7.839, 7.156, 13.334], [5.943, 5.76, 10.075], [6.054, 9.302, 10.381], [9.674, 3.596, 10.046], [3.679, 10.112, 8.126], [10.27, 10.38, 7.143], [6.84, 9.422, 8.955], [9.988, 9.17, 8.157], [6.169, 7.696, 6.743], [6.127, 0.39, 8.308], [4.666, 8.963, 11.27], [4.092, 3.802, 11.558], [9.416, 6.224, 5.386], [9.2, 7.764, 5.88], [7.843, 2.404, 14.673], [2.789, 4.528, 10.9], [7.194, 10.374, 14.346], [4.999, 9.233, 16.175], [1.844, 8.279, 10.014], [8.571, 9.499, 8.834], [10.389, 3.931, 8.682], [3.189, 9.054, 10.576], [5.125, 3.408, 10.339], [8.923, 1.067, 12.726], [2.569, 6.932, 9.46], [8.453, 8.339, 12.393], [9.216, 4.729, 6.039], [3.746, 9.859, 6.506], [6.428, 7.874, 8.366], [5.076, 3.48, 5.877], [2.205, 9.547, 5.965], [0.645, 10.102, 5.81], [0.906, 2.618, 6.14], [0.977, 9.071, 8.777], [0.717, 1.18, 5.338], [4.873, 4.926, 12.421], [3.995, 2.358, 6.406], [5.842, 6.102, 6.445], [2.51, 2.918, 6.014], [4.596, 0.791, 8.789], [4.536, 0.962, 10.363], [0.59, 2.769, 7.76], [10.373, 3.712, 5.463], [0.793, 7.866, 11.167], [10.183, 8.895, 5.114], [6.539, 7.344, 14.241], [0.153, 1.805, 14.56], [3.975, 6.804, 15.949], [9.692, 4.71, 22.063], [4.532, 0.868, 20.295], [9.244, 2.331, 16.318], [9.276, 6.67, 14.04], [0.943, 0.575, 22.356], [6.192, 8.484, 23.453], [2.688, 3.237, 23.456], [6.192, 9.957, 22.064], [7.904, 8.496, 20.039], [7.624, 5.012, 18.26], [6.192, 1.985, 21.871], [8.041, 8.36, 16.08], [2.555, 3.74, 19.513], [4.44, 1.94, 23.829], [0.942, 1.945, 23.829], [4.376, 5.935, 20.284], [6.142, 1.925, 19.588], [9.692, 3.239, 23.456], [2.693, 9.96, 22.07], [9.737, 7.488, 19.731], [6.189, 3.236, 23.455], [2.456, 8.401, 17.679], [0.942, 7.193, 23.829], [9.695, 8.488, 23.458], [5.954, 7.453, 16.174], [2.692, 1.988, 21.87], [9.7, 9.147, 18.295], [4.442, 0.574, 22.355], [4.44, 5.822, 22.349], [7.804, 9.899, 18.544], [6.195, 7.234, 21.867], [9.717, 9.792, 14.597], [7.938, 1.941, 23.827], [0.977, 10.184, 18.425], [7.86, 5.983, 20.118], [2.886, 1.826, 19.657], [7.943, 7.191, 23.822], [0.941, 5.827, 22.353], [6.095, 7.349, 19.773], [0.938, 4.388, 23.882], [7.807, 0.784, 20.044], [1.104, 0.83, 20.071], [6.219, 3.928, 19.417], [4.44, 4.382, 23.877], [9.64, 6.146, 16.075], [10.022, 4.214, 15.895], [9.698, 1.99, 21.872], [2.693, 8.486, 23.456], [1.038, 8.633, 19.867], [8.339, 0.4, 16.627], [2.832, 0.472, 18.074], [6.075, 0.529, 18.112], [7.94, 4.383, 23.878], [5.768, 6.039, 18.07], [9.694, 9.96, 22.069], [7.623, 5.757, 16.365], [9.476, 6.219, 18.122], [6.191, 4.707, 22.064], [2.546, 7.292, 19.733], [4.444, 2.607, 18.358], [4.443, 7.189, 23.822], [2.691, 7.237, 21.869], [9.702, 7.239, 21.87], [2.808, 5.968, 18.065], [7.941, 5.822, 22.351], [0.872, 6.141, 20.253], [2.689, 4.71, 22.067], [7.942, 0.572, 22.356], [4.444, 9.63, 23.88], [7.94, 9.632, 23.881], [0.944, 9.636, 23.886], [4.265, 4.581, 18.778], [8.206, 1.774, 10.079], [8.874, 6.404, 10.027], [8.148, 3.128, 17.764], [4.46, 9.641, 18.025], [10.362, 8.406, 12.821], [4.322, 8.424, 19.7], [1.152, 6.743, 16.03], [10.299, 3.4, 19.719], [9.835, 3.948, 13.101], [5.173, 1.211, 15.8], [0.703, 10.229, 12.669], [6.376, 8.462, 18.096], [0.216, 1.385, 17.393], [2.015, 2.823, 16.154]]}, "structure_after_r2SCAN": {"cell_angstrom": [10.5, 10.5, 29.0], "elements": "Si Si Si O O Si O Si O O O O O Si O Si O Si O O O Si O O Si O O O O O Si Si Si O Si Si O Si O O O O Si O Si O O O O O Si Si O O O Si Si O O O Si O O Si O O O O O O O O O O Hf O Hf Hf Hf O O Hf O O O O O O Hf Hf O Hf Hf O O Hf Hf O O Hf Hf Hf O O O Hf O Hf O Hf Hf O O O O O Hf O O Hf O O O O O O O O O O Hf O O O O O Hf O O Hf O O O Hf Tl Tl O Sc Sc O O Tl Tl Tl O O O Tl", "tags": "01111111100001010101110111110010001100111110011111000000000100001001011121112222112112211221212212122121211122121112112211112121121122212122222111111111111111", "positions_angstrom": [[6.223, 4.49, 6.483], [5.375, 4.561, 9.187], [7.503, 1.632, 13.481], [3.849, 2.465, 12.361], [7.254, 6.361, 12.254], [2.578, 5.368, 9.488], [3.918, 5.014, 8.599], [2.457, 7.637, 16.629], [1.162, 4.934, 8.903], [4.187, 0.811, 5.832], [7.568, 8.087, 5.934], [6.368, 3.982, 8.011], [7.666, 4.291, 5.735], [5.755, 6.187, 11.672], [9.73, 7.758, 7.415], [10.259, 0.992, 13.542], [4.166, 2.169, 8.026], [8.297, 10.231, 15.399], [9.373, 4.705, 7.669], [6.318, 1.764, 12.355], [4.64, 10.186, 12.444], [4.837, 1.213, 11.936], [4.89, 8.663, 6.287], [4.839, 7.512, 11.766], [7.76, 7.625, 13.239], [6.009, 5.78, 10.084], [6.034, 9.318, 10.372], [9.675, 3.606, 10.044], [3.679, 10.112, 8.126], [10.27, 10.38, 7.143], [6.836, 9.427, 8.958], [9.988, 9.17, 8.157], [6.169, 7.696, 6.743], [6.127, 0.39, 8.308], [4.64, 9.032, 11.266], [4.122, 3.863, 11.57], [9.416, 6.224, 5.386], [9.2, 7.764, 5.88], [7.772, 2.832, 14.519], [2.813, 4.597, 10.932], [7.208, 10.751, 14.277], [4.936, 9.865, 16.033], [1.823, 8.344, 10.056], [8.571, 9.499, 8.834], [10.389, 3.931, 8.682], [3.164, 9.144, 10.572], [5.115, 3.45, 10.329], [8.91, 1.453, 12.644], [2.507, 6.966, 9.535], [8.406, 8.742, 12.238], [9.216, 4.729, 6.039], [3.746, 9.859, 6.506], [6.428, 7.874, 8.366], [5.076, 3.48, 5.877], [2.205, 9.547, 5.965], [0.645, 10.102, 5.81], [0.906, 2.618, 6.14], [0.977, 9.071, 8.777], [0.717, 1.18, 5.338], [4.951, 4.976, 12.414], [3.995, 2.358, 6.406], [5.842, 6.102, 6.445], [2.51, 2.918, 6.014], [4.596, 0.791, 8.789], [4.518, 1.003, 10.351], [0.59, 2.769, 7.76], [10.373, 3.712, 5.463], [0.763, 8.038, 11.227], [10.183, 8.895, 5.114], [6.47, 7.892, 14.133], [0.13, 2.264, 14.435], [3.852, 7.454, 15.824], [9.557, 5.391, 21.941], [4.404, 1.528, 20.166], [9.107, 2.894, 16.237], [9.205, 7.181, 13.95], [0.808, 1.256, 22.234], [6.057, 9.164, 23.331], [2.553, 3.918, 23.333], [6.057, 10.638, 21.942], [7.766, 9.15, 19.948], [7.501, 5.604, 18.154], [6.056, 2.666, 21.748], [8.055, 8.789, 15.995], [2.446, 4.4, 19.392], [4.305, 2.621, 23.706], [0.806, 2.626, 23.706], [4.251, 6.596, 20.147], [6.022, 2.587, 19.492], [9.556, 3.92, 23.334], [2.558, 10.641, 21.948], [9.61, 8.127, 19.62], [6.053, 3.916, 23.333], [2.316, 9.048, 17.528], [0.807, 7.874, 23.707], [9.56, 9.168, 23.335], [5.823, 8.084, 16.067], [2.557, 2.668, 21.748], [9.577, 9.777, 18.218], [4.306, 1.254, 22.233], [4.304, 6.502, 22.227], [7.691, 10.555, 18.484], [6.06, 7.914, 21.744], [9.728, 10.245, 14.554], [7.802, 2.621, 23.705], [0.866, 10.804, 18.326], [7.729, 6.639, 19.988], [2.76, 2.479, 19.542], [7.807, 7.871, 23.7], [0.806, 6.507, 22.231], [5.984, 7.998, 19.645], [0.802, 5.068, 23.76], [7.681, 1.456, 19.95], [0.985, 1.484, 19.942], [6.086, 4.588, 19.314], [4.305, 5.062, 23.754], [9.512, 6.705, 15.991], [9.916, 4.743, 15.752], [9.562, 2.67, 21.75], [2.557, 9.166, 23.333], [0.934, 9.281, 19.761], [8.26, 0.903, 16.522], [2.705, 1.131, 17.932], [5.97, 1.182, 18.004], [7.805, 5.064, 23.756], [5.672, 6.684, 17.921], [9.559, 10.641, 21.947], [7.538, 6.218, 16.239], [9.347, 6.817, 18.018], [6.056, 5.388, 21.941], [2.428, 7.942, 19.62], [4.334, 3.26, 18.224], [4.308, 7.869, 23.7], [2.555, 7.918, 21.746], [9.567, 7.92, 21.747], [2.691, 6.62, 17.937], [7.805, 6.503, 22.229], [0.74, 6.793, 20.114], [2.553, 5.39, 21.945], [7.806, 1.252, 22.234], [4.309, 10.311, 23.758], [7.805, 10.313, 23.759], [0.809, 10.316, 23.763], [4.142, 5.242, 18.643], [8.27, 1.737, 10.122], [8.996, 6.399, 10.164], [7.989, 3.675, 17.653], [4.344, 10.297, 17.881], [10.302, 8.788, 12.799], [4.201, 9.075, 19.532], [1.031, 7.348, 15.893], [10.23, 4.115, 19.615], [9.952, 4.39, 13.133], [5.224, 1.983, 15.776], [0.666, 10.609, 12.579], [6.283, 9.111, 17.964], [0.082, 1.994, 17.283], [1.927, 3.307, 16.102]]}, "run_times": ["melt and quench of 2 cells with the learned potential PET-MAD, 64 runs (158 atoms): 2,250 to 5,019 s each on 4 vCPUs (AMD EPYC, Intel Xeon).", "r²SCAN relaxation, 125 runs (158 atoms): 89 to 966 s each on 16 vCPUs (AMD EPYC, Intel Xeon).", "HSE06 single point, 4 runs (158 atoms): 521 to 695 s each on 16 vCPUs (AMD EPYC, Intel Xeon)."]}